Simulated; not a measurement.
{"formula": "Na3TbTm2Te6", "space_group": "C2/m", "property": "relaxed structure and formation energy", "method": {"name": "r²SCAN+rVV10", "program": "our DFT code"}, "notes": ["A learned potential took the relaxation's first steps, and DFT finished it. No distortion of lower symmetry was looked for, except any that an order of spins or orbitals brings, so the crystal may be unstable against one.", "The values with spin–orbit coupling rest on a further run, with no atom moved. All the others leave it out. In our tests on six compounds, our DFT code and VASP differed by 0.01 eV per atom on average in the coupling's effect on the formation energy.", "The hull is built from a list of measured and predicted phases of these elements, in the same method. Most of those were relaxed by a learned potential and then loosely by DFT, which in a few left the potential's cell as it was.", "A label such as Na1 counts that element's sites, in the structure's order.", "The formation energy is relative to bcc Na, hcp Tb (taken without spin, though weak 5d moments would lower that metal by about 20 meV per atom in r²SCAN with 4f frozen), hcp Tm (taken without spin, though weak 5d moments would lower that metal by about 25 meV per atom in r²SCAN with 4f frozen) and trigonal Te.", "Our list of phases has no other structure of this formula, so none was compared.", "Tb and Tm are calculated as trivalent, with their 4f electrons held in the core, so those moments and levels are left out. Their PAW files are pslibrary's, regenerated with an added f projector that was set by agreement with VASP.", "Holding 4f in the core leaves false steps in formation energy from one lanthanide to the next. The energy above the hull mostly cancels these steps. A frozen 4f shell overstates the lanthanides' contraction. In our r²SCAN tests against measured cells, insulators' volumes were typically 2% too large with Pr or Nd and 1 to 2% too small with Dy to Tm, against 0.5% too large with Y, La or Lu. Tm's empty 4f level may really lie below the conduction band, and narrow the gap.", "The gap in r²SCAN+rVV10 is typically 20 to 30% too narrow, by our tests.", "With spin–orbit coupling a gap in r²SCAN+rVV10 is usually too narrow, so it needn't be nearer the real one than the gap without.", "Its values with spin–orbit coupling are our DFT code's without it, plus the changes that VASP finds in r²SCAN, since our DFT code can't add it with our PAW files that hold 4f electrons in the core."], "structure": {"cell": {"a": 7.555, "b": 13.086, "c": 7.837, "beta": 108.74}, "sites": [["Na", "2a", 0, 0, 0], ["Na", "4g", 0, 0.3349, 0], ["Tb", "2d", 0, 0.5, 0.5], ["Tm", "4h", 0, 0.1669, 0.5], ["Te", "4i", 0.2403, 0, 0.7333], ["Te", "8j", 0.2466, 0.3313, 0.7335]], "relaxed_in": "r²SCAN+rVV10", "before_relaxation": {"source": "a calculated one from the Alexandria database", "space_group": "C2/m", "cell": {"a": 7.626, "b": 13.21, "c": 7.981, "beta": 108.58}, "sites": [["Na", "2a", 0, 0, 0], ["Na", "4g", 0, 0.3346, 0], ["Tb", "2d", 0, 0.5, 0.5], ["Tm", "4h", 0, 0.1669, 0.5], ["Te", "4i", 0.2395, 0, 0.7302], ["Te", "8j", 0.2455, 0.3314, 0.7304]]}}, "values": {"formation_energy_eV_per_atom": -1.554, "energy_above_hull_meV_per_atom": 1, "band_gap_eV": 1.47, "gap_is_direct": false, "least_direct_gap_eV": 2.12, "density_g_per_cm3": 6.03, "volume_Å3_per_atom": 30.57, "magnetic_order_without_4f_moments": "none", "formation_energy_with_spin_orbit_eV_per_atom": -1.539, "band_gap_with_spin_orbit_eV": 1.16, "least_direct_gap_with_spin_orbit_eV": 1.99, "dimensions_of_bonding": 3, "is_polar": false, "nearest_neighbours_Å": {"Tm–Te": 3.04, "Tb–Te": 3.08, "Na–Te": 3.18}, "neighbours": {"Na1": "6 Te (2 at 3.18 and 4 at 3.21 Å) [NaTe₆ octahedron, angles 85 to 95°]", "Na2": "6 Te (2 at 3.19, 2 at 3.20 and 2 at 3.21 Å) [NaTe₆ octahedron, angles 85 to 95°]", "Tb": "6 Te at 3.08 Å [TbTe₆ octahedron]", "Tm": "6 Te (4 at 3.04 and 2 at 3.05 Å) [TmTe₆ octahedron]", "Te1": "2 Tm at 3.05 Å, 1 Tb at 3.08 Å and 3 Na (1 at 3.18 and 2 at 3.20 Å)", "Te2": "2 Tm at 3.04 Å, 1 Tb at 3.08 Å and 3 Na (1 at 3.19 and 2 at 3.21 Å)"}, "lowest_mixture_of_other_formulas": [{"formula": "NaTmTe2", "space_group": "R-3m", "share_of_atoms": 0.667, "formation_energy_eV_per_atom": -1.544, "structure_is_by_analogy": true}, {"formula": "NaTbTe2", "space_group": "R-3m", "share_of_atoms": 0.333, "formation_energy_eV_per_atom": -1.575, "structure_is_by_analogy": true}], "energy_above_that_mixture_meV_per_atom": 1}, "notes_on_the_results": {"notes": ["Through its 6 Te, each Na shares edges with 6 Na, 2 Tb and 4 Tm, and corners with 2 Tb and 4 Tm. Through its 6 Te, Tb shares edges with 6 Na and 6 Tm, and corners with 6 Na. Through its 6 Te, Tm shares edges with 6 Na, 3 Tb and 3 Tm, and corners with 6 Na.", "No moments survive from a start with parallel spins.", "The band gap is indirect, from Γ to the zone-boundary point k = (0.5, 0.5, −0.5). The least direct gap lies at a point near k = (0, 0.8, 0.01). Here k is in the reciprocal axes of the conventional cell.", "In VASP's r²SCAN, the gap with spin–orbit coupling is 1.19 eV, against 1.50 eV without it. Its band edges weren't searched for again with spin–orbit coupling, so its gap with that may be too wide."], "on_the_method": {"known_error": "On compounds with a large volume per atom in our tests, it missed measured formation enthalpies by 0.06 eV per atom and volumes by 1.7% on average. Its competing phases and elements may have used any of our builds. Put on one zero, their energies agreed within 0.13 meV per atom in nine of ten, but about one magnetic run in fifty ended in another state."}}, "run_times": {"relaxation_and_ground_state": ["The learned potential PET-OMat, first guess at the structure, which DFT may not use (12 atoms): 14 s on 4 vCPUs (AMD EPYC).", "Our DFT code, r²SCAN+rVV10 single point (12 atoms, 3×3×3 k-mesh, spin-polarised): 31 s on 4 vCPUs (Intel Xeon).", "Our DFT code, r²SCAN+rVV10 single point (12 atoms, 108 k-points): 17 s on 16 vCPUs (Intel Xeon).", "Our DFT code, r²SCAN+rVV10 relaxation (12 atoms, 3×3×3 k-mesh, 5 steps): 11 s on 16 vCPUs (Intel Xeon).", "Our DFT code, r²SCAN+rVV10 single point with band energies, 3 runs (12 atoms, 3×3×3 k-mesh): from 11 s (bands at 30 k-points) to 19 s (bands at 69 k-points) on 16 vCPUs (Intel Xeon), summing to 48 s."]}}